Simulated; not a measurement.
{"formula": "TaNbIr2Ge2", "space_group": "Pm", "property": "orbital make-up of the electronic states", "method": {"name": "r²SCAN, with Löwdin's projections of the states", "program": "our DFT code", "known_error": "In our tests on 61 crystals, our DFT code and VASP agreed within 0.05 eV on a centre and 1 point on a share nine times in ten, but another choice of orbitals often changes a share by 10 to 60% of itself, and typically moves a centre by 0.1 eV, or by 0.3 for an early metal's d and 0.7 for a metal's p."}, "notes": ["Our DFT code projects the states on free atoms' orbitals, made orthogonal by Löwdin's method, and our own script averages over energy, so counts and shares are approximate.", "A shell's centre is the mean energy of the middle 80% of its filled states, over all its element's atoms, and its marks are the means around their 10% and 90% points. Its count includes its share of the bonds, so a formally empty shell has one too.", "Energies are from the valence-band top, and states are counted down to −12 eV, or −17 for Ta 5d, Nb 4d, Ge 4s and Ge 4p. A shell may have gaps between its marks, so its centre is a mean and needn't be a level. Weight in a distant band can pull a mark far out, and the centre too.", "The shares of the highest filled and the lowest empty state are means over any states that are degenerate with them. Those within 0.3 eV can differ, since a flatter band nearby can outweigh that state.", "The rest of the states lies in shells that aren't named, such as most elements' outer s, or in no orbital, as between the atoms. Most metals' empty p shells aren't projected on, so their neighbours' counts and shares take in part of that weight.", "These states are calculated without spin–orbit coupling, which would split Ir 5d and Ta 5d.", "The remaining notes are on the crystal's structure and ground state.", "In an intermetallic compound, boride, carbide or silicide of a transition metal, the gap in r²SCAN can be too wide as well as too narrow."], "values": {"filled_shells": {"Ta 5d": {"electrons_per_atom": 3.8, "centre_eV": -2.41, "lower_mark_eV": -5.8, "upper_mark_eV": -0.5}, "Nb 4d": {"electrons_per_atom": 4.1, "centre_eV": -2.31, "lower_mark_eV": -5.6, "upper_mark_eV": -0.5}, "Ir 5d": {"electrons_per_atom": 7.9, "centre_eV": -3.26, "lower_mark_eV": -4.9, "upper_mark_eV": -1.5}, "Ge 4s": {"electrons_per_atom": 1.4, "centre_eV": -8.91, "lower_mark_eV": -10.0, "upper_mark_eV": -3.5}, "Ge 4p": {"electrons_per_atom": 3.0, "centre_eV": -3.14, "lower_mark_eV": -5.5, "upper_mark_eV": -0.5}}, "shares_within_0.3_eV_of_the_valence_band_top_percent": {"Ir 5d": 32, "Ge 4p": 23, "Ta 5d": 19, "Nb 4d": 19, "the rest": 7}, "shares_within_0.3_eV_of_the_conduction_band_bottom_percent": {"Nb 4d": 57, "Ta 5d": 35, "Ge 4p": 4, "Ir 5d": 2, "the rest": 2}, "shares_of_the_highest_filled_state_percent": {"Ir 5d": 40, "Nb 4d": 18, "Ta 5d": 18, "Ge 4p": 16, "the rest": 8}, "shares_of_the_lowest_empty_state_percent": {"Nb 4d": 69, "Ta 5d": 29, "the rest": 2}}, "structure": {"cell": {"a": 8.464, "b": 4.232, "c": 12.697, "beta": 109.47}, "sites": [["Ta", "1a", 0, 0, 0], ["Ta", "1a", 0.2501, 0, 0.5], ["Ta", "1a", 0.5001, 0, 0], ["Ta", "1b", 0.125, 0.5, 0.75], ["Nb", "1a", 0.75, 0, 0.5], ["Nb", "1b", 0.3751, 0.5, 0.25], ["Nb", "1b", 0.6251, 0.5, 0.75], ["Nb", "1b", 0.8751, 0.5, 0.25], ["Ir", "1a", 0.1876, 0, 0.8751], ["Ir", "1a", 0.4371, 0, 0.3751], ["Ir", "1a", 0.6878, 0, 0.8754], ["Ir", "1a", 0.9382, 0, 0.3753], ["Ir", "1b", 0.0623, 0.5, 0.1246], ["Ir", "1b", 0.312, 0.5, 0.6249], ["Ir", "1b", 0.5623, 0.5, 0.1244], ["Ir", "1b", 0.8132, 0.5, 0.6252], ["Ge", "1a", 0.1251, 0, 0.2501], ["Ge", "1a", 0.3749, 0, 0.75], ["Ge", "1a", 0.625, 0, 0.2498], ["Ge", "1a", 0.8753, 0, 0.75], ["Ge", "1b", 0.0004, 0.5, 0.5002], ["Ge", "1b", 0.25, 0.5, 0], ["Ge", "1b", 0.4997, 0.5, 0.4999], ["Ge", "1b", 0.7501, 0.5, 0]], "relaxed_in": "r²SCAN", "starting_structure": "a calculated one from the Open Quantum Materials Database"}, "ground_state": {"method": "r²SCAN", "program": "our DFT code", "energy_above_hull_meV_per_atom": 0, "magnetic_order": "none"}, "run_times": {"this_property": ["Our DFT code, r²SCAN single point with density of states (24 atoms, 84 k-points, 455-point k-mesh for the density of states): 4.5 min on 16 vCPUs (AMD EPYC)."]}}